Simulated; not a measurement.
{"material": "amorphous Si₇₀Y₁₆B₁₄ oxide", "family": "silicate glasses and oxynitrides", "design": {"base": "Si", "second": "Y", "second_percent": 16, "third": "B", "third_percent": 14, "fourth": null, "fourth_percent": 0, "nitrogen": 0}, "nominal_atomic_percent": {"B": 4.91, "O": 64.91, "Si": 24.56, "Y": 5.61}, "method": "One cell of this glass, which learned potentials quenched from the melt and DFT then relaxed. One cell's values scatter about the glass's. Springs kept the hot anions from pairing. So fast a quench leaves more disorder than a real glass has, and the composition may really crystallise or unmix. VASP then calculated the cells in r²SCAN+rVV10 at one k-point, without spin. A cell counts as relaxed if no force is over 0.15 eV/Å. A learned potential proposes how the ions follow a strain or a field, and directions in which it slides are pinned. That can leave one cell's modulus a fifth too high. The moduli are Voigt's averages, an upper bound. Neighbours are counted within 1.32 times the cation's usual distance to its three nearest anions, and their means are over the cations. The mean bond length averages each kind of bond's median. The formation energy is from the elements' crystals and molecules, whose runs had their own cutoff and k-meshes, with no correction. The electrons' responses are plain r²SCAN's. The spectrum is of independent electrons on a finer mesh, with the empty bands raised by HSE06's shift. Tauc's line is fitted where α is 30,000 to 200,000 per cm, and no gap is given where it ends well below the cells' lowest transitions. The index is at 633 nm, from ε∞ in a finite field, with that spectrum's dispersion.", "check_against_measurements": {"summary": "Against measurements on dense films and bulk glasses of oxides and oxynitrides, this method's mean error, and its root-mean-square error in a change, were: density 1% low and 5% (45 cases); Young's modulus 18% low and 21% (29 cases); index 1% high and 3% (34 cases); dielectric constant κ 3% low and 37% (76 cases); Tauc gap 13% low and 23% (31 cases, and 1 with no value). Over amorphous materials of all sorts, they were 1% high and 2% for 50 bond lengths, and 1% high and 13% for 53 coordination numbers. No formation energy or thermal conductivity was compared.", "properties": {"density": {"bar": "met", "least_change_taken_as_resolved": "12%"}, "Young's modulus": {"bar": "missed, with an error in a change of 21% (23% among films), against a bar of 11% and 64% for predicting no change", "least_change_taken_as_resolved": "26%"}, "refractive index": {"bar": "missed, with an error in a change of 4.1% among films, against a bar of 3.5% and 19% for predicting no change", "least_change_taken_as_resolved": "7%"}, "dielectric constant κ": {"bar": "missed, with an error in a change of 37% (45% among films), against a bar of 15% and 90% for predicting no change", "least_change_taken_as_resolved": "45%"}, "Tauc gap": {"bar": "missed, with an error in a change of 23%, against a bar of 9% and 39% for predicting no change", "least_change_taken_as_resolved": "26%"}, "mean bond length": {"bar": "missed, with an error in a change of 2.7% among films, against a bar of 2% and 22% for predicting no change", "least_change_taken_as_resolved": "4%"}, "mean coordination number": {"bar": "missed, with an error in a change of 13% (15% among films), against a bar of 10% and 69% for predicting no change", "least_change_taken_as_resolved": "17%"}}}, "atoms_in_the_cell": {"B": 5, "O": 63, "Si": 24, "Y": 5}, "density_g_per_cm3": 2.615, "youngs_modulus_gpa": 56.028, "mean_coordination": 4.176, "mean_bond_length_angstrom": 1.754, "formation_energy_ev_per_atom": -3.018, "static_dielectric_constant": 5.183, "refractive_index": 1.54, "tauc_gap_ev": 6.959, "bulk_modulus_gpa": 38.034, "shear_modulus_gpa": 22.331, "electronic_dielectric_constant": 2.34, "hse06_gap_between_levels_at_gamma_ev": 6.313, "failures": [], "structure_from_the_learned_potential": {"cubic_cell_side_angstrom": 11.179, "positions_angstrom": {"B": [[8.497, 8.591, 9.798], [0.346, 4.32, 7.851], [7.171, 1.407, 5.21], [6.825, 9.451, 0.348], [5.802, 3.353, 10.784]], "O": [[4.415, 8.563, 8.31], [11.141, 0.902, 10.582], [2.398, 1.539, 9.711], [10.563, 3.093, 2.739], [1.009, 3.159, 7.581], [6.549, 5.066, 6.354], [1.912, 1.273, 1.078], [1.597, 7.625, 2.251], [1.83, 10.243, 10.292], [7.034, 3.908, 10.423], [0.086, 5.877, 0.298], [8.36, 5.207, 8.378], [5.685, 2.0, 10.927], [3.347, 6.288, 0.689], [8.307, 1.561, 4.528], [3.08, 8.865, 6.041], [6.778, 10.822, 11.118], [9.854, 9.09, 6.688], [8.623, 6.05, 1.585], [2.341, 6.488, 5.179], [6.028, 9.147, 1.349], [8.072, 10.326, 3.256], [8.67, 6.736, 6.259], [10.956, 2.323, 5.243], [4.775, 4.179, 11.071], [7.352, 9.575, 5.814], [4.154, 7.431, 2.906], [3.847, 0.332, 2.545], [4.246, 4.704, 5.045], [0.15, 5.045, 8.977], [6.905, 7.249, 3.281], [6.602, 0.829, 8.748], [1.093, 7.552, 7.192], [10.305, 0.567, 3.311], [1.797, 3.901, 5.043], [9.532, 4.061, 10.572], [4.342, 6.046, 7.381], [4.431, 11.055, 10.029], [5.309, 7.129, 5.251], [8.938, 0.385, 7.403], [7.08, 4.487, 2.797], [5.428, 9.426, 4.035], [7.973, 1.459, 1.995], [10.669, 9.513, 0.139], [1.547, 1.466, 3.554], [6.164, 0.589, 4.662], [6.639, 7.126, 7.98], [0.894, 3.363, 10.904], [0.916, 8.606, 4.691], [1.493, 10.205, 2.594], [7.014, 1.909, 6.465], [9.415, 7.597, 9.662], [8.31, 9.568, 8.878], [8.488, 2.641, 8.58], [4.957, 6.549, 9.888], [10.986, 4.801, 6.648], [2.661, 5.255, 2.944], [7.779, 8.587, 10.998], [4.997, 10.465, 6.552], [5.981, 6.194, 1.085], [2.882, 10.713, 7.965], [10.402, 8.524, 2.857], [10.847, 10.248, 8.754]], "Si": [[11.172, 1.914, 3.643], [7.134, 5.976, 2.207], [5.431, 7.805, 3.785], [9.496, 10.12, 7.874], [5.064, 7.098, 8.402], [2.892, 0.005, 9.508], [0.808, 8.824, 3.074], [3.816, 9.628, 7.238], [7.773, 1.415, 7.801], [11.131, 4.612, 10.58], [2.748, 5.083, 4.539], [8.692, 0.627, 3.193], [8.33, 3.975, 9.443], [1.284, 1.796, 10.886], [5.873, 0.577, 10.146], [6.018, 10.254, 5.35], [0.189, 10.468, 10.287], [5.095, 5.695, 5.977], [0.605, 3.445, 5.983], [2.264, 0.479, 2.455], [7.554, 6.039, 7.177], [4.776, 5.809, 0.112], [1.823, 7.88, 5.83], [2.903, 6.679, 2.185]], "Y": [[10.348, 7.031, 7.72], [5.908, 11.077, 2.321], [8.742, 3.58, 1.765], [8.891, 8.666, 4.694], [10.035, 7.581, 0.791]]}}, "structure_relaxed_by_dft": {"cubic_cell_side_angstrom": 11.145, "positions_angstrom": {"B": [[8.472, 8.548, 9.764], [0.348, 4.31, 7.849], [7.159, 1.427, 5.181], [6.796, 9.403, 0.351], [5.773, 3.341, 10.754]], "O": [[4.385, 8.535, 8.275], [11.108, 0.906, 10.54], [2.405, 1.541, 9.693], [10.552, 3.094, 2.742], [1.005, 3.14, 7.579], [6.534, 5.032, 6.328], [1.892, 1.269, 1.095], [1.568, 7.599, 2.244], [1.828, 10.21, 10.265], [7.0, 3.899, 10.38], [0.102, 5.866, 0.33], [8.344, 5.204, 8.356], [5.668, 1.986, 10.911], [3.32, 6.288, 0.663], [8.29, 1.575, 4.484], [3.075, 8.851, 5.992], [6.762, 10.776, 11.085], [9.837, 9.054, 6.657], [8.587, 6.029, 1.581], [2.343, 6.466, 5.148], [5.997, 9.113, 1.358], [8.035, 10.299, 3.228], [8.655, 6.71, 6.223], [10.902, 2.299, 5.249], [4.739, 4.163, 11.031], [7.346, 9.569, 5.796], [4.121, 7.415, 2.898], [3.842, 0.333, 2.547], [4.23, 4.665, 5.021], [0.16, 5.046, 8.966], [6.88, 7.231, 3.281], [6.601, 0.841, 8.724], [1.118, 7.52, 7.185], [10.284, 0.558, 3.29], [1.765, 3.891, 5.026], [9.51, 4.061, 10.551], [4.327, 6.003, 7.367], [4.427, 11.013, 9.981], [5.28, 7.099, 5.237], [8.922, 0.388, 7.368], [7.059, 4.463, 2.815], [5.406, 9.408, 4.029], [7.96, 1.465, 1.958], [10.628, 9.488, 0.145], [1.556, 1.458, 3.579], [6.148, 0.606, 4.638], [6.622, 7.115, 7.927], [0.901, 3.361, 10.886], [0.883, 8.564, 4.689], [1.488, 10.174, 2.604], [7.009, 1.928, 6.438], [9.398, 7.556, 9.635], [8.286, 9.528, 8.841], [8.489, 2.645, 8.555], [4.98, 6.539, 9.86], [10.941, 4.785, 6.639], [2.647, 5.226, 2.915], [7.746, 8.539, 10.961], [4.992, 10.449, 6.541], [5.942, 6.158, 1.105], [2.857, 10.689, 7.927], [10.349, 8.505, 2.849], [10.822, 10.208, 8.723]], "Si": [[0.0, 1.905, 3.649], [7.103, 5.953, 2.217], [5.4, 7.789, 3.776], [9.472, 10.087, 7.839], [5.049, 7.076, 8.368], [2.886, 0.004, 9.473], [0.791, 8.798, 3.072], [3.8, 9.608, 7.202], [7.766, 1.426, 7.772], [11.109, 4.61, 10.566], [2.735, 5.053, 4.512], [8.673, 0.625, 3.157], [8.308, 3.974, 9.423], [1.286, 1.795, 10.863], [5.866, 0.573, 10.115], [6.006, 10.243, 5.332], [0.187, 10.437, 10.257], [5.075, 5.658, 5.957], [0.589, 3.424, 5.98], [2.258, 0.476, 2.467], [7.537, 6.016, 7.141], [4.753, 5.794, 0.105], [1.825, 7.85, 5.809], [2.877, 6.658, 2.166]], "Y": [[10.331, 7.013, 7.694], [5.895, 11.07, 2.303], [8.728, 3.581, 1.779], [8.87, 8.624, 4.678], [9.998, 7.554, 0.799]]}}, "run_times": ["melt and quench on the learned potential PET-MAD-S 1.6 (with VASP's single points, to correct its pressure), 6 runs (97 to 102 atoms): 3,783 to 6,191 s each on 4 vCPUs (AMD EPYC, Intel Xeon).", "r²SCAN+rVV10 relaxation in VASP, 6 runs (97 to 102 atoms): 271 to 690 s each on 16 vCPUs (AMD EPYC, Intel Xeon).", "r²SCAN response to a field in VASP, 4 runs (97 atoms): 987 to 2,515 s each on 16 vCPUs (AMD EPYC).", "r²SCAN response to a field in VASP (again, by damped steps, as the Born charges had missed their sum rule) (97 atoms): 1,613 s on 16 vCPUs (AMD EPYC).", "r²SCAN+rVV10 force constants in VASP, 4 runs (97 atoms): 412 to 687 s each on 16 vCPUs (AMD EPYC, Intel Xeon).", "r²SCAN+rVV10 elastic constants in VASP, 6 runs (97 to 102 atoms): 749 to 1,209 s each on 16 vCPUs (AMD EPYC, Intel Xeon).", "HSE06 levels in VASP, 4 runs (97 atoms): 142 to 233 s each on 16 vCPUs (AMD EPYC, Intel Xeon).", "r²SCAN optical spectrum in VASP, 4 runs (97 atoms): 395 to 495 s each on 16 vCPUs (AMD EPYC, Intel Xeon)."]}